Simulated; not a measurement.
{"formula": "CuAlO2", "space_group": "R-3m", "property": "the electronic and static permittivities, Born charges and optical vibrations at Γ", "method": {"name": "the dielectric response, starting from the crystal as relaxed in BLYP", "program": "our DFT code", "run_in": "BLYP", "as_run": ["Our DFT code calculated the response to a field and the vibrations at Γ by perturbation theory in BLYP, for the relaxed crystal. The k-mesh may be coarse for the vibrations. It wasn't refined further, since a small error in their forces would change the static permittivity by under 4%."], "by_quantity": ["birefringence: BLYP, of the electrons alone, at long wavelengths; in size", "refractive index: BLYP, of the electrons alone, at long wavelengths"], "in_general": "Perturbation theory gives the electronic permittivity and, except in most magnets, the Born charges. Where it can't take the ground state's functional, another stands in. Harmonic vibrations give the ions' part. Against measurements, r²SCAN's electronic permittivity was typically 5% off (HSE06's 2%), at worst 31% high or 66% low, and the top frequency 3%. Across 120 crystals, r²SCAN's static permittivity was typically 4% off below 20, and 21% above. Our DFT code gives the electrons' response and force constants. A repeat uses VASP. Our own scripts take slopes where runs give only forces or Berry phases, impose symmetry and sum rules, find the modes, and apply Gonze and Lee's formulas."}, "notes": ["Our DFT code calculated the response to a field and the vibrations at Γ by perturbation theory in BLYP, for the relaxed crystal. The k-mesh may be coarse for the vibrations. It wasn't refined further, since a small error in their forces would change the static permittivity by under 4%."], "values": {"electronic_permittivity": 5.25, "static_permittivity": 9.5, "refractive_index": 2.292, "birefringence": 0.263, "lowest_optical_vibration_at_Γ_in_cm⁻¹": 156, "highest_vibration_at_Γ_without_the_longitudinal_shift_in_cm⁻¹": 716, "highest_vibration_at_Γ_with_the_longitudinal_shift_in_cm⁻¹": 817}, "structure": {"cell": {"a": 2.912, "c": 17.208}, "sites": [["Cu", "3a", 0, 0, 0], ["Al", "3b", 0, 0, 0.5], ["O", "6c", 0, 0, 0.1104]], "relaxed_in": "BLYP", "starting_structure": "a calculated one from the Materials Project"}, "notes_on_the_results": {"notes": ["Electronic permittivity ε∞, with the ions held: 5.65 in the plane of a and b and 4.47 along c, with a mean of 5.25. Well below the gap and above the vibrations, the mean gives a refractive index of 2.292, and the birefringence is 0.263, with the lower index for a field along c.", "Born charges in e, as means over directions: Cu +1.03 (principal values +0.77, +0.77 and +1.56), Al +3.07, O −2.05.", "Static permittivity, with the ions free and the cell held: 10.6 in the plane of a and b and 7.34 along c, with a mean of 9.52. Of the 4.26 that the ions add to the mean, 3.24 comes from the vibration at 451 cm⁻¹ (kinetic energy 53% O and 47% Al) and 0.94 from that at 639 cm⁻¹ (60% O and 38% Al). The polar vibrations' mean frequency, weighted by what each adds and taken over inverse squares, is 479 cm⁻¹. That leaves out those under 451 cm⁻¹, which together add only 0.08.", "Optical vibrations at Γ, without the longitudinal shift, in cm⁻¹: 156* (×2), 395 (×2), 429*, 451* (×2), 639*, 716. Those marked * are infrared-active. The lowest one's kinetic energy is 48% Cu, 31% Al and 21% O, and the highest one's 100% O. With the field that a long polar wave brings, the highest frequency in any direction is 817 cm⁻¹, and that vibration's kinetic energy is 62% O and 35% Al."]}, "run_times": {"this_calculation": ["Our DFT code, BLYP DFPT Γ-point phonons, permittivity and Born charges with their ground state (4 atoms, 432 k-points, 432-point k-mesh for the density and further k-points of its own for the field's response): 16 s on 4 vCPUs (AMD EPYC)."]}}